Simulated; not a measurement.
{"formula": "Tl2PuO2Cl4", "space_group": "C2/m", "property": "Bader charges", "method": {"name": "r²SCAN+U (U = 1 eV on Pu), with Bader's analysis of the density", "program": "our DFT code", "known_error": "In our tests on over 100 crystals, our DFT code's and VASP's mean charges of an element differed by 0.01 e in the median, and by about 0.3 e at most, in perchlorates, where our DFT code's match a calculation with all the electrons."}, "notes": ["A Bader charge is not an oxidation state: in a salt it's usually smaller, and in an alloy it also counts how the atoms share the space.", "Our own script averages the atoms' charges, and gives any maximum of the density on a bond between two like atoms of a non-metal or metalloid to those atoms.", "The values leave out spin–orbit coupling.", "The remaining notes are on the crystal's structure and ground state.", "r²SCAN+U can choose the wrong magnetic order, or give one to a crystal that really has none."], "caution": "The crystal's structure or ground state is in some doubt; see the notes after the results.", "structure": {"cell": {"a": 11.384, "b": 7.572, "c": 5.443, "beta": 88.26}, "sites": [["Tl", "4i", 0.348, 0, 0.27], ["Pu", "2a", 0, 0, 0], ["O", "4i", 0.111, 0, 0.7755], ["Cl", "8j", 0.1179, 0.2564, 0.2294]], "relaxed_in": "r²SCAN+U (U = 1 eV on Pu)", "starting_structure": "a calculated one, made by putting other elements into a structure from the Materials Project or the Crystallography Open Database and relaxing it with the learned potential PET-OMat"}, "values": {"mean_charges_e": {"Tl": 0.79, "Pu": 2.6, "O": -0.76, "Cl": -0.67}, "mean_basin_volumes_Å3": {"Tl": 31.2, "Pu": 15.8, "O": 17.5, "Cl": 30.3}}, "ground_state": {"method": "r²SCAN+U", "program": "our DFT code", "energy_above_hull_meV_per_atom": 106, "magnetic_order": "ferromagnetic", "kind_of_order_is_decided_in_this_method": false}, "notes_on_the_results": {"notes": ["The remaining notes are on the crystal's structure and ground state.", "The ground state's moments on plutonium are the spins alone, without the orbital moments that spin–orbit coupling brings. The real moments on plutonium, and their order, may be quite different, or they may vanish.", "The magnetic order is undecided, since the lowest states are too close to rank with confidence."]}, "run_times": {"this_property": ["Our DFT code, r²SCAN+U single point with Bader charges (9 atoms, 192 k-points, spin-polarised): 16 s on 16 vCPUs (AMD EPYC)."]}}